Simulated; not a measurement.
{"formula": "CsRb3Zn2Pb2", "space_group": "Pm", "property": "refractive index and optical absorption", "method": {"name": "r²SCAN with spin–orbit coupling, by independent particles, with the shift that would give HSE06's gap without the coupling, and without excitons, local fields or phonons", "program": "dft", "known_error": "In our tests it missed 15 measured gaps of compounds of Tl, Pb or Bi by 0.4 eV on average, mostly too low, and eight refractive indices were 4% too high."}, "notes": ["Each transition is smeared by 0.1 eV, which limits how well an onset is placed.", "The remaining notes are on the crystal's structure and ground state.", "Without spin–orbit coupling, the gap in r²SCAN of a compound of Pb, Bi or Po can be far wider than the real one, as it is in PbTe and Bi₂Te₃."], "caution": "Some of these results are doubtful; see the notes after them.", "values": {"refractive_index_at_long_wavelengths": 3.37, "electronic_permittivity": 11.3, "refractive_index_at_589_nm": 3.41, "refractive_index_at_589_nm_by_polarisation": {"along b": 3.38, "at 26° from a": 2.51, "at 45° from c": 4.23}, "birefringence_at_long_wavelengths": 0.822, "birefringence_at_589_nm": 1.72, "abbe_number": null, "onset_of_direct_absorption_at_1_per_μm_eV": 0.87, "onset_above_band_gap_eV": 0.37, "onset_of_direct_absorption_at_10_per_μm_eV": 1.26, "direct_absorption_at_589_nm_per_μm": 60, "efficiency_of_an_ideal_solar_cell_0.5_μm_thick_by_direct_absorption_percent": 11.9}, "structure": {"cell": {"a": 6.959, "b": 6.887, "c": 7.394, "beta": 109.23}, "sites": [["Cs", "1a", 0, 0, 0], ["Rb", "1a", 0.3393, 0, 0.6741], ["Rb", "1b", 0.0487, 0.5, 0.335], ["Rb", "1b", 0.7073, 0.5, 0.6605], ["Zn", "2c", 0.5297, 0.2501, 0.1677], ["Pb", "1a", 0.7513, 0, 0.4246], ["Pb", "1b", 0.2957, 0.5, 0.9183]], "relaxed_in": "r²SCAN", "starting_structure": "a calculated one from the Open Quantum Materials Database"}, "ground_state": {"method": "r²SCAN", "program": "dft", "energy_above_hull_meV_per_atom": 8, "magnetic_order": "none"}, "notes_on_the_results": {"notes": ["Every transition is moved up by 0.02 eV, which without the coupling would make the least direct gap 0.59 eV, as in HSE06. The coupling widens r²SCAN's least direct gap by 0.08 eV, to 0.64 eV, which the shift makes 0.66 eV. It narrows r²SCAN's band gap by 0.02 eV, and the same change turns the 0.52 eV in HSE06 into 0.50 eV.", "Some polarisation reaches 1 per μm at 0.75 eV, and at 1.00 eV all of them do, a spread of 0.25 eV. The first polarisation lies at 30° from c and the last at 46° from a, 87° apart.", "Up to 8 eV, the mean ε₂, smoothed by 0.1 eV, has a peak of 19 at 2.0 eV.", "Light of 589 nm lies above the direct gap, so the index there is the real part of a complex one, which we haven't tested and which can change fast with the wavelength. The mean index doesn't rise from 656 nm to 486, where it is 4.11 and 2.18, so it has no Abbe number.", "Sunlight (AM1.5G) offers 66.7 mA/cm² above the band gap of 0.50 eV, of which a film 500 nm thick on a mirror, with no reflection at its front, absorbs 54.7 by direct transitions. With only the radiative loss of a perfect absorber with that gap, a film's efficiency would be 11.9%.", "Without the coupling, by the same functional and shift, absorption would reach 1 per μm at 0.89 eV, which is 0.37 eV above its band gap of 0.52 eV; the spread between polarisations would be 0.41 eV; at 589 nm the absorption would be 64 per μm and the index 3.88; a film's efficiency would be 12.7%.", "The coupling could be strong enough here to have inverted the bands, which this crystal's symmetry wouldn't show. If it has, this isn't an ordinary insulator's spectrum.", "The onsets share the error of HSE06's gap. In our tests on 27 semiconductors to which it gave under 1 eV, HSE06 missed the measured gap by 0.2 eV on average."]}, "run_times": {"this_property": ["r²SCAN single point, 2 runs (8 atoms): 17 s (36 k-points) and 28 s (120 k-points) on 4 vCPUs (Intel Xeon).", "HSE06 single point with band energies (8 atoms, 48 k-points, bands at 4 k-points): 28 s on 16 vCPUs (Intel Xeon).", "r²SCAN+SOC single point with band energies (8 atoms, 48 k-points, with a search for the band edges over many further k-points): 26 s on 16 vCPUs (Intel Xeon).", "r²SCAN+SOC ground state and band symmetries (8 atoms, 4×4×4 k-mesh): 47 s on 16 vCPUs (AMD EPYC).", "r²SCAN+SOC single point with independent-particle optics (8 atoms, 126 k-points, 1,008-point k-mesh for the optics, 200 bands): 9.6 min on 16 vCPUs (Intel Xeon).", "r²SCAN single point with independent-particle optics (8 atoms, 126 k-points, 1,008-point k-mesh for the optics, 100 bands): 83 s on 16 vCPUs (Intel Xeon).", "r²SCAN single point with independent-particle optics (8 atoms, 96 k-points, 100 bands, k·p interpolation between the k-points): 2.3 min on 4 vCPUs (Intel Xeon).", "Together these used 3.6 vCPU-hours."]}}